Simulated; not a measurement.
{"formula": "BaSn2Sb2", "space_group": "R-3m", "property": "band gap", "method": {"name": "HSE06, without phonons or spin–orbit coupling, but for the values that name the coupling", "program": "dft", "known_error": "In our tests HSE06 closed several narrow gaps, of up to 0.3 eV, and an optical one of 0.75 eV. A zero can also be false where the real crystal has a lower symmetry."}, "notes": ["The change that spin–orbit coupling makes to the gap is from HSE06 made self-consistent with it.", "A gap that the coupling opens usually lies between inverted bands.", "The remaining notes are on the crystal's structure and ground state.", "The ground state's two gaps alone don't show whether spin–orbit coupling has inverted the bands."], "caution": "The crystal's structure or ground state is in some doubt; see the notes after the results.", "values": {"band_gap_eV": 0.0, "band_gap_with_spin_orbit_eV": 0.07}, "structure": {"cell": {"a": 4.494, "c": 33.429}, "sites": [["Ba", "3a", 0, 0, 0], ["Sn", "6c", 0, 0, 0.4454], ["Sb", "6c", 0, 0, 0.2646]], "relaxed_in": "r²SCAN+rVV10", "starting_structure": "a calculated one from the Alexandria database"}, "ground_state": {"method": "r²SCAN+rVV10", "program": "dft", "energy_above_hull_meV_per_atom": 106, "band_gap_eV": 0.0, "band_gap_with_spin_orbit_eV": 0.1, "magnetic_order": "none"}, "notes_on_the_results": {"notes": ["The bands touch, cross or nearly do, so any gap is under 0.05 eV.", "The band edges aren't followed once the gap has closed, so how far the bands overlap or have crossed is unknown.", "The remaining notes are on the crystal's structure and ground state.", "Another structure of this formula, one from Alexandria in space group R-3m too but 13% smaller in volume, lies 105 meV per atom below the crystal.", "The ground state's bands, in r²SCAN+rVV10, touch or overlap only slightly, and that functional can close a real gap."]}, "run_times": {"this_property": ["HSE06 single point with band energies (5 atoms, 100 k-points, bands at 5 k-points): 23 s on 16 vCPUs (AMD EPYC).", "HSE06+SOC single point with band energies, 4 runs (5 atoms, 100 k-points): from 2.2 min to 4.7 min (both of those: bands at 3 k-points) on 16 vCPUs, summing to 12 min.", "Together these used 3.4 vCPU-hours."]}}